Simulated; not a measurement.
{"film": "amorphous In–Ga–Zn oxide (In:Ga:Zn = 1:3:2)", "defect": "an oxygen vacancy", "method": "Plane-wave PAW DFT in VASP 6.6.1, with the potentials In_d, Ga_d_GW, Zn, O and H, at 450 eV, in a periodic amorphous cell of about 72 metal atoms, made self-consistent at the one k-point (¼, ¼, ¼). Each run begins with a rough one in PBEsol, which in a charged cell gives a BRMIX warning, as it starts from neutral atoms. Every run is a single point at a structure that r²SCAN relaxed in our DFT code, in a cell that a learned potential had quenched. A defect's structure is a minimum from a search about one site. It needn't be the lowest there, nor its charge the stable one. The cell has one defect for about 100 O, and a uniform background cancels any charge. Its O are matched to the perfect film's by the least movement, which also names any vacant site, and a distance from the defect is from the nearest of that site and its H. r²SCAN and LAK are meta-GGAs, and HSE06 is a screened hybrid. A quadrupole coupling, as NMR sees it, is C_Q = eQV_zz/h, where V_zz is the largest principal value in size of the electric field gradient at the nucleus, with the atoms at rest and no spin. η is that tensor's asymmetry, from 0 to 1, and near 1 the sign of C_Q means little. Q is 2.85783 for ²H, −25.58 for ¹⁷O, 772 for ¹¹⁵In, 107 for ⁷¹Ga and 122 for ⁶⁷Zn, in mb (Pyykkö, Mol. Phys. 116, 1328, 2018), the last good to 8%. The cores are frozen, so their polarisation is left out. The atoms described are any H, any hydroxyl's O, the nearest metal to any H on metal and, where electrons are trapped, the nearby metal or pair of metals whose spheres gain most s electrons in r²SCAN. Beside an H, those must also match the metals that hold the electrons in our DFT code. If that leaves no O or no metal, the most changed one is added, which is that within 4 Å whose 1s level the defect moves most, up or down. In, Ga and Zn count as bonded to O within 2.65, 2.35 and 2.5 Å, and to H within 2.45, 2.2 and 2.25, and H to O within 1.3.", "film's_making": "The film is modelled by 8 cubic, periodic and stoichiometric cells of 168 atoms, with no surface and no hydrogen of their own. A learned potential cooled each from a melt, at 10 K/ps from 1,900 to 700 K, at no pressure. r²SCAN relaxed the cells to zero pressure, though a cube keeps a shear stress of about 1 GPa, and aged them: it put a vacancy (neutral, and +2) or a proton at each O, or a hydride beside each metal atom, relaxed, undid that and relaxed again, and kept any form that was over 0.04 eV lower with no O–O or metal–metal bond. A wider search can still find lower ones. A sputtered or ALD film isn't made so, and its structure may differ.", "known_errors": "Against PySCF's r²SCAN with all electrons in 11 small molecules, the gradients at In, Ga and Zn were on average 10 to 12% too small with the usual potentials, and 2 to 4% with semicore ones, which free the next s and p shells. With either they were about 4% too small at O, and 3% too large at H. In four cells of amorphous InGaZnO₄, semicore potentials raised In's by 10%, Ga's by 9% and Zn's by 4%. No value here is corrected for that. In five defects' cells with the usual potentials, a cutoff of 600 eV or four k-points moved an element's in r²SCAN by under 1% on average. No larger cell was tried, and no second code has repeated a film.", "lab_check": "Against seven measured couplings of Zn, Ga and O in crystalline oxides and hydroxides, r²SCAN's median miss was 20%, which misses our bar of 15%, LAK's 20% and HSE06's 18%. r²SCAN's were 20 to 26% too small at three Ga, 43% at the one Zn, and up to 17% too large at three O. With semicore potentials, which we tried afterwards, its median miss was 18%. We found none at In or H, or in a film.", "series": "Quadrupole couplings: oxygen vacancies in amorphous In–Ga–Zn oxide (In:Ga:Zn = 1:3:2)", "cell": {"name": "cell 2, site 142", "atoms_with_no_defect": "In12 Ga36 Zn24 O96", "side_Å": 12.81, "film's_density_g/cm³": 5.48}, "charge": "0", "metals_about_the_vacant_site_in_the_perfect_film": "InGa2", "atoms_within_4_Å_of_the_defect_or_described_below,_by_their_numbers_in_this_cell,_xyz_in_Å": "the vacant site: 0.00 0.00 0.00; Ga 22: 1.40 0.39 0.50; Ga 42: -0.77 -0.61 1.26; O 75: -2.28 -1.07 0.23; O 155: 2.48 -0.68 -0.55; In 11: -0.37 -0.16 -2.66; O 98: -1.29 0.67 2.58; O 81: 1.89 0.59 2.31; O 143: 2.47 1.83 -0.19; O 136: 0.70 1.63 -2.65; O 109: -2.23 0.96 -2.09; O 79: -0.61 -2.15 2.30; O 105: 0.26 3.22 0.41; Zn 67: -1.84 -2.49 -1.19; O 89: 1.25 -1.48 -2.86; In 1: -3.44 0.67 -0.28; In 8: -1.18 2.74 1.86; O 141: -0.32 -3.60 -0.38; O 90: 1.96 -2.93 1.19; Zn 68: 1.80 2.88 -1.61; Ga 12: 2.98 -2.36 -0.24; Ga 16: 0.22 -3.55 1.46; O 159: -2.96 2.34 0.95; O 128: -1.86 -1.63 -3.04; Zn 70: 1.91 2.96 1.76", "nuclei": [{"nucleus": "¹⁷O of atom 98", "is": "the most changed O within 4 Å", "neighbours_(and_how_many_O_each_metal_has)": "Ga at 1.90 Å (3 O), Ga at 1.91 Å (4 O), Zn at 2.17 Å (5 O), In at 2.19 Å (5 O)", "from_the_defect_Å": 2.96, "in_the_perfect_film": "Ga at 1.86 Å (4 O), Ga at 1.94 Å (4 O), Zn at 2.17 Å (5 O), In at 2.20 Å (5 O)", "moved_from_there_Å": 0.03, "in_the_perfect_film_in_r²SCAN": {"C_Q_MHz": -3.23, "η": 0.87}, "C_Q_MHz": {"r²SCAN": -3.15, "LAK": -3.0, "HSE06": -3.22}, "η": {"r²SCAN": 0.86, "LAK": 0.85, "HSE06": 0.9}}, {"nucleus": "⁷¹Ga of atom 42", "is": "a metal with a share of the trapped electrons", "neighbours": "O at 1.86, 1.89 and 1.90 Å; nearest metal Ga at 2.51 Å", "from_the_defect_Å": 1.6, "in_the_perfect_film": "O at 1.82, 1.85, 1.86 and 1.86 Å; nearest metal Ga at 3.10 Å", "moved_from_there_Å": 0.3, "s_electrons_gained_in_r²SCAN": 0.08, "in_the_perfect_film_in_r²SCAN": {"C_Q_MHz": 13.2, "η": 0.95}, "C_Q_MHz": {"r²SCAN": -15.5, "LAK": -16.8, "HSE06": -16.3}, "η": {"r²SCAN": 0.44, "LAK": 0.4, "HSE06": 0.43}}, {"nucleus": "⁷¹Ga of atom 22", "is": "a metal with a share of the trapped electrons", "neighbours": "O at 1.85, 1.89 and 1.92 Å; nearest metal Ga at 2.51 Å", "from_the_defect_Å": 1.54, "in_the_perfect_film": "O at 1.83, 1.83, 1.85 and 1.86 Å; nearest metal Zn at 2.95 Å", "moved_from_there_Å": 0.37, "s_electrons_gained_in_r²SCAN": 0.08, "in_the_perfect_film_in_r²SCAN": {"C_Q_MHz": 19.5, "η": 0.19}, "C_Q_MHz": {"r²SCAN": 23.0, "LAK": 23.7, "HSE06": 23.9}, "η": {"r²SCAN": 0.76, "LAK": 0.81, "HSE06": 0.78}}], "other_atoms_within_4_Å": {"columns": "the atom (and its neighbours), its distance from the defect in Å, C_Q in MHz in the perfect film in r²SCAN, the same here in r²SCAN, LAK and HSE06, and η here in r²SCAN", "rows": ["O 75 (InGaZn2) 2.53 1.81 2.40 2.23 2.50 0.50", "O 155 (InGa2) 2.63 5.04 5.05 4.71 5.31 0.31", "In 11 (5 O) 2.69 239 432 428 456 0.27", "O 81 (Ga2Zn2, was Ga2Zn) 3.04 4.45 3.58 3.37 3.70 0.88", "O 143 (InGaZn2, was InGaZn) 3.08 -2.56 -2.92 -2.82 -3.04 0.47", "O 136 (InGaZn) 3.19 5.32 5.43 5.07 5.64 0.23", "O 109 (In3Zn) 3.20 -2.17 -2.83 -2.64 -2.97 0.54", "O 79 (InGa2) 3.21 6.05 5.94 5.53 6.17 0.18", "O 105 (InGaZn) 3.26 4.90 4.77 4.54 4.95 0.63", "Zn 67 (4 O) 3.32 15.8 12.1 12.3 12.4 0.70", "O 89 (InZn2) 3.45 6.01 6.10 5.85 6.25 0.53", "In 1 (6 O) 3.51 117 94 92 98 0.49", "In 8 (5 O) 3.51 -226 -219 -217 -231 0.75", "O 141 (Ga2Zn) 3.63 5.44 5.31 5.01 5.48 0.13", "O 90 (Ga3) 3.72 5.20 5.16 4.79 5.39 0.14", "Zn 68 (4 O) 3.76 -27.8 -29.0 -29.2 -30.3 0.46", "Ga 12 (4 O) 3.81 15.2 15.2 15.3 15.7 0.42", "Ga 16 (4 O) 3.85 -14.8 -16.2 -16.2 -17.0 0.56", "O 159 (In2Ga) 3.89 5.86 5.68 5.29 5.93 0.31", "O 128 (In2GaZn) 3.92 -3.17 -2.58 -2.50 -2.59 0.47", "Zn 70 (6 O, was 4 O) 3.94 -20.3 -20.5 -21.0 -21.0 0.83"]}, "run_times": ["r²SCAN ground state, with core levels and field gradients, in VASP, 2 runs (167 to 168 atoms): 509 to 660 s each on 16 vCPUs (AMD EPYC).", "LAK ground state, with core levels and field gradients, in VASP (167 atoms): 717 s on 16 vCPUs (Intel Xeon).", "HSE06 ground state, with core levels and field gradients, in VASP (167 atoms): 4,375 s on 16 vCPUs (Intel Xeon)."]}